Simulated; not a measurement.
{"formula": "AgBiP2Se6", "space_group": "R-3", "property": "point defect", "of": {"defect": "Se vacancy", "site": ["Se", "18f", 0.0009, 0.3746, 0.6274]}, "method": {"name": "r²SCAN+rVV10 supercell at one k-point, searched from several starting structures in PBEsol, corrected for its size, and set against HSE06's band edges", "program": "VASP 6.6.1, with our DFT code for the band edges and the permittivity, and pydefect 0.10.1 for the correction", "known_error": "Seven anion vacancies' levels were 0.6 eV from measured ones on average; formation energies were 0.5 eV off for Schottky and Frenkel pairs, nearly all in halides, and a like calculation of neutral oxygen vacancies was 0.8 eV off."}, "notes": ["Charges from +4 to −2 were calculated, in a supercell of 60 atoms whose images lie 11.5 Å apart. There, at one mean-value k-point, away from Γ, VASP relaxed ten defect structures with PBEsol, and then, with r²SCAN+rVV10, the best at each charge that the defect held. A relaxation stops, often at its first step in the second functional, once it is predicted to gain under 4 meV more in the first or 8 meV in the second, and that gain is counted. One that runs out of steps may have up to 50 meV left. The size correction (after Kumagai and Oba) uses a static permittivity taken as 8 to 25 by axis. In our DFT code's perturbation theory with r²SCAN a polar vibration is too near zero in frequency to fix the permittivity, and that vibration is taken as real and very soft. Of two sites it is on the one that is lowest at a charge of +2, by 0.05 eV in PBEsol. Its other charges were started only there, and on another site its levels may differ.", "The remaining notes are on the crystal's structure and ground state.", "r²SCAN+rVV10 puts Cu's and Ag's filled d levels too high, so such a compound's gap is typically 0.6 to 1.1 eV too narrow, and can close.", "With spin–orbit coupling a gap in r²SCAN+rVV10 is usually too narrow, so it needn't be nearer the real one than the gap without."], "caution": "Some of these results are doubtful; see the notes after them.", "structure": {"cell": {"a": 6.665, "c": 40.044}, "sites": [["Ag", "6c", 0, 0, 0.0932], ["Bi", "6c", 0, 0, 0.4125], ["P", "6c", 0, 0, 0.2223], ["P", "6c", 0, 0, 0.2789], ["Se", "18f", 0.0009, 0.3746, 0.6274], ["Se", "18f", 0.0113, 0.6475, 0.8716]], "relaxed_in": "r²SCAN+rVV10", "starting_structure": "a measured one from the Crystallography Open Database"}, "values": {"stable_charges": null, "transition_levels": null, "formation_energy_with_fermi_level_at_valence_band_top_eV": null, "formation_energy_with_fermi_level_in_mid_gap_eV": null}, "ground_state": {"method": "r²SCAN+rVV10", "program": "our DFT code", "energy_above_hull_meV_per_atom": 0, "magnetic_order": "none"}, "notes_on_the_results": {"notes": ["The band edges are HSE06's, by our DFT code, 2.0 eV apart. Aligned by the mean electrostatic potential, HSE06's valence-band top lies 0.21 eV below r²SCAN+rVV10's, and its conduction-band bottom 0.20 eV above r²SCAN+rVV10's, whose gap is 1.62 eV with the supercell's settings. These values leave out spin–orbit coupling, which narrows the ground state's gap by 0.36 eV. Unless it is said below, a deep level stays put while those edges move, so its depth changes by that edge's shift.", "The defect's levels aren't settled, since at a charge of +4 the whole cell rearranged. Started from the same rearrangement, the perfect supercell gains nothing that matters in PBEsol, so the rearrangement is the defect's own, and reaches too far for this cell.", "The study goes on without counting those runs of the defect, so none of the numbers below is settled. That leaves no calculated state at a charge of +4, though one there may be stable. It may lie far lower, so any formation energy below may be far too high, and any charge beyond those that were calculated is a guess. As the Fermi level rises through the gap, the defect's charge goes from 0 to −1, then −2. (0/−1) lies 1.60 eV above the valence-band top and 0.45 eV below the conduction-band bottom. (−1/−2) lies 1.93 eV above the valence-band top and 0.11 eV below the conduction-band bottom. But one of the defect's orbitals is on the border between those that move with their band edge and those that don't, which leaves its level (−1/−2) unsettled.", "At a charge of 0, its nearest P (at first 2.19 Å away) moves about 0.25 Å inwards. At a charge of −1, with one unpaired electron and 64% of the atoms' spin on one Bi, its nearest P (at first 2.19 Å away) moves about 0.25 Å inwards. At a charge of −2, its nearest P (at first 2.19 Å away) moves about 0.3 Å inwards.", "Formation energy, not settled: 0.58 eV with the Fermi level in mid-gap (0.58 eV at the valence-band top and 0.02 eV at the conduction-band bottom), under the conditions of growth that favour the defect most, with a chemical potential, counted from the element at 0 K, of −0.25 eV for Se, in equilibrium with solid Ag₃P₁₁ from the Materials Project, solid Bi₂Se₃ from the Materials Project and solid AgBiSe₂ from the Materials Project. Under the conditions that favour it least, it costs 0.25 eV more.", "At a charge of −1 the defect can capture a hole from the valence-band top, which frees 1.60 eV. Its luminescence isn't settled, since its levels aren't, so these numbers are only for information. The atoms then move, by 6.7 amu^½ Å in mass-weighted distance, and give 0.47 eV to phonons, so the emission peaks at 1.13 eV. Of that relaxation, 0.09 eV is the correction for the cell's size, mostly for the ions' polarisation beyond it. The motion and its forces are only those within the cell. By the forces that set off that motion, the phonons' mean energy is 16 meV, and so the Huang–Rhys factor is 30. That makes the band 0.20 eV wide at half its height in the cold, and 0.37 eV at 300 K. The two states' parabolas cross 0.67 eV up, which is the classical barrier to capture without light. Any error in HSE06's gap passes into these energies.", "At a charge of +4 at least one starting structure didn't settle, or rearranged the whole cell, and is left out. That near the conduction-band bottom, and at so high a charge, (−1/−2) may not lie in the gap at all, given the error of the correction for the cell's size.", "The remaining notes are on the crystal's structure and ground state.", "The ground state's band edges weren't searched for again with spin–orbit coupling, so its gap with that may be too wide."]}, "run_times": {"this_property": ["Our DFT code, r²SCAN single point (20 atoms, 25 k-points): 11 s on 4 vCPUs (AMD EPYC).", "Our DFT code, r²SCAN single point (20 atoms, 98 k-points): 10 s on 16 vCPUs (AMD EPYC).", "Our DFT code, r²SCAN single point with band energies, 3 runs (20 atoms, 25 k-points): from 8 s (bands at 19 k-points) to 10 s (bands at 41 k-points) on 16 vCPUs (AMD EPYC), summing to 27 s.", "Our DFT code, r²SCAN single point with band energies (20 atoms, 49 k-points, bands at 4 k-points): 20 s on 4 vCPUs (AMD EPYC).", "Our DFT code, HSE06 single point with band energies (20 atoms, 25 k-points, bands at 3 k-points): 3.7 min on 16 vCPUs (AMD EPYC).", "Our DFT code, r²SCAN DFPT Γ-point phonons, permittivity and Born charges with their ground state (20 atoms, 32 k-points, further k-points of its own for the field's response): 3.4 min on 16 vCPUs (AMD EPYC).", "pydefect, finite-size charge corrections, 12 runs: 2 to 4 s each on 4 vCPUs, summing to 31 s.", "Its runs, timed or not, include those on the perfect crystal, and any on an element, but not those behind its hull of competing phases."]}}